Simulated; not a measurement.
{"formula": "LaTiIr", "space_group": "P4/nmm", "property": "relaxed structure and formation energy", "method": {"name": "r²SCAN", "program": "dft", "known_error": "On alloys and other crystals with few anions or none in our tests, it missed measured formation enthalpies by 0.05 eV per atom and volumes by 1.5% on average. Its competing phases and elements may have used any of our builds. Put on one zero, their energies agreed within 0.13 meV per atom in nine of ten, but about one magnetic run in fifty ended in another state."}, "notes": ["A learned potential took the relaxation's first steps, and DFT finished it. No distortion of lower symmetry was looked for, except any that an order of spins or orbitals brings, so the crystal may be unstable against one.", "The values with spin–orbit coupling rest on a further run, with no atom moved. All the others leave it out.", "The hull is built from a list of measured and predicted phases of these elements, in the same method. Most of those were relaxed by a learned potential and then loosely by DFT, which in a few left the potential's cell as it was.", "In our tests the cohesive energies of 22 transition metals missed by 0.4 eV per atom on average, and a compound carries its elements' errors in proportion.", "The states at the Fermi level are averaged over about 0.1 eV.", "The formation energy is relative to double hcp La, ω-Ti (lower in r²SCAN than its usual form) and fcc Ir.", "Our list of phases has no other structure of this formula, so none was compared."], "structure": {"origin_choice": 2, "cell": {"a": 4.482, "c": 6.667}, "sites": [["La", "2c", 0.25, 0.25, 0.3661], ["Ti", "2a", 0.75, 0.25, 0], ["Ir", "2c", 0.25, 0.25, 0.8108]], "relaxed_in": "r²SCAN", "before_relaxation": {"source": "a calculated one from the Alexandria database", "space_group": "P4/nmm", "origin_choice": 2, "cell": {"a": 4.48, "c": 6.739}, "sites": [["La", "2c", 0.25, 0.25, 0.3638], ["Ti", "2a", 0.75, 0.25, 0], ["Ir", "2c", 0.25, 0.25, 0.8111]]}}, "values": {"formation_energy_eV_per_atom": -0.725, "energy_above_hull_meV_per_atom": 15, "cohesive_energy_eV_per_atom": 5.97, "band_gap_eV": 0.0, "states_at_fermi_level_per_eV_per_atom": 1.26, "unenhanced_sommerfeld_coefficient_mJ_per_K2_per_mol_of_atoms": 2.96, "density_g_per_cm3": 9.4, "volume_Å3_per_atom": 22.33, "magnetic_order": "none", "formation_energy_with_spin_orbit_eV_per_atom": -0.728, "band_gap_with_spin_orbit_eV": 0.0, "states_at_fermi_level_with_spin_orbit_per_eV_per_atom": 1.2, "dimensions_of_bonding": 3, "is_polar": false, "nearest_neighbours_Å": {"Ti–Ir": 2.57, "La–Ir": 2.96}, "neighbours": {"La": "5 Ir (1 at 2.96 and 4 at 3.38 Å), 4 Ti at 3.31 Å and 4 La at 3.64 Å", "Ti": "4 Ir at 2.57 Å, 4 Ti at 3.17 Å and 4 La at 3.31 Å [distorted cuboctahedron]", "Ir": "4 Ti at 2.57 Å and 5 La (1 at 2.96 and 4 at 3.38 Å)"}, "lowest_mixture_of_other_formulas": [{"formula": "La5Ir2", "space_group": "C2/c", "share_of_atoms": 0.389, "formation_energy_eV_per_atom": -0.608, "structure_is_from": "the Materials Project"}, {"formula": "Ti2Ir", "space_group": "I4/mmm", "share_of_atoms": 0.333, "formation_energy_eV_per_atom": -0.781, "structure_is_by_analogy": true}, {"formula": "LaTi2Ir2", "space_group": "I4/mmm", "share_of_atoms": 0.278, "formation_energy_eV_per_atom": -0.876, "structure_is_from": "OQMD"}], "energy_above_that_mixture_meV_per_atom": 15}, "notes_on_the_results": {"notes": ["No lower state came from starting with parallel or opposed spins."]}, "run_times": {"relaxation_and_ground_state": ["The learned potential PET-MAD, first guess at the structure, which DFT may not use (6 atoms): 12 s on 4 vCPUs (Intel Xeon).", "r²SCAN single point, 17 runs: from 7 s (6 atoms, 64 k-points, spin-polarised) to 34 s (12 atoms, 196 k-points, spin-polarised, light settings) on 4 vCPUs (AMD EPYC), summing to 5.4 min.", "r²SCAN single point, 2 runs (12 atoms, spin-polarised, light settings): 18 s (180 k-points) and 22 s (216 k-points) on 16 vCPUs (AMD EPYC).", "r²SCAN relaxation (6 atoms, 294 k-points, 6 steps): 12 s on 4 vCPUs (AMD EPYC).", "r²SCAN single point with band energies (6 atoms, 360 k-points, bands at 160 k-points): 19 s on 4 vCPUs (AMD EPYC).", "r²SCAN single point with density of states (6 atoms, 245 k-points, 1,960-point k-mesh for the density of states): 9 s on 4 vCPUs (AMD EPYC).", "r²SCAN+SOC single point with density of states (6 atoms, 245 k-points, 1,960-point k-mesh for the density of states): 19 s on 16 vCPUs (AMD EPYC).", "Together these used 41 vCPU-minutes."]}}